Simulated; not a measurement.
{"material": "Tl on ZnSe(001)", "family": "semiconductors under one contact", "design": {"semiconductor": "ZnSe", "face": "(001)", "contact": "Tl"}, "name": "Tl on ZnSe(001)", "semiconductor": "ZnSe", "semiconductor_face": "(001)", "contact": "Tl", "contact_structure": "hcp", "contact_space_group": "P6_3/mmc", "spin": "none, so any magnetic order is left out", "terminating_element": null, "segregated_element": null, "method": "Periodic cells of alternating semiconductor and contact, each with two interfaces and its own orientation of the contact, which takes the strain. The learned potential PET-MAD chose each cell's endings and arrangement. Our DFT code then relaxed all but the semiconductor's middle in r²SCAN (PAW, 480 eV). A barrier joins r²SCAN's Fermi level to the bulk's HSE06 band edges through the electrostatic potential in that middle, with spin–orbit coupling in the valence edge. It and the interface energy are means of the cell's two interfaces. The interface energy is against the bulk semiconductor and the strained contact, whose strain energy is the learned potential's, at the chemical potentials given, which are in the middle of any range that is left free, and against the pure element for any added atoms. That with no reservoir has each cell at the potentials that favour it least, of those that the two crystals allow. A relaxation has settled once its forces are under 0.12 eV/Å and the next step promises under 0.03 eV, or once they are under 0.35 eV/Å and two steps have gained under 0.03 eV.", "check_against_measurements": {"summary": "The calculated electron barriers were compared with 84 published values, for cleanly laid metals and a few silicides on 16 semiconductors, and their difference between two semiconductors under one contact was 0.42 eV off (root mean square), or 0.38 eV without two partly finished cases. Diamond, SiC, GaN and ZnO were then set aside, as their barriers had been 0.6 to 1.2 eV off in separate checks of changing the contact, and on the other eleven it was 0.30 eV off, against 0.58 eV for predicting none, with barriers that were 0.16 eV too low on average, and nearly 0.4 eV on ZnS, ZnTe and CdTe. The difference between two contacts on one III–V crystal was worse than predicting none, and so was that between two nitrides or other such compounds on Si or Ge. On Ge, counting a later comparison, six of the seven contacts that were calculated under 0.35 eV measure 0.49 to 0.60. The ordered alloys, InAs, GaSb, AlSb, AlP, BP, BAs, BeTe, CdSe, the polar faces of CdS, compound contacts on any of these but Si and Ge, hole barriers, interface energies and the effect of changing the face are unchecked.", "properties": {"electron barrier": {"bar": "missed, with an error in a change of 0.42 eV, against a bar of 0.40 and 1.50 for predicting no change, once two partly finished cases are counted", "least_change_taken_as_resolved": "0.45 eV"}}, "failed": {"a barrier's change between two contacts on one III–V crystal": "an error in a change of 0.22 eV, against a bar of 0.40 and 0.17 for predicting no change", "a barrier's change between two nitrides or other such compounds on Si or Ge": "an error in a change of 0.36 eV, against a bar of 0.40 and 0.26 for predicting no change"}}, "notes": ["every interface is clean and at 0 K; the search lets the outer 3 to 4 Å of each crystal mix, which for a reactive metal can take up most or all of the contact, as that may be only 11 Å thick", "the search is short and can miss the lowest arrangement, and the barriers have no image lowering or band bending", "the k-mesh is shifted to leave out the zone's centre, so states at a band's very edge aren't sampled; a negative barrier means that the Fermi level lies in the band, and its size is rough", "VASP supplied the band edges' small steps from the k-mesh to the true extrema, and the spin–orbit shift"], "caution": "Some of these results are doubtful; see the notes after them.", "electron_barrier_eV": 1.3, "hole_barrier_eV": 0.99, "hse06_band_gap_eV": 2.29, "interface_energy_J_per_m2": 0.18, "interface_energy_with_no_reservoir_J_per_m2": 0.73, "values_are": "means over the cells", "cells_without_a_result": 0, "barrier_standard_error_eV": 0.08, "barrier_standard_error_is": "from the 0.14 eV by which such a contact's cells usually scatter", "chemical_potentials_against_the_elements_eV": {"Zn": -0.85, "Se": -0.85, "Tl": 0.0}, "cells": [{"contact_face": "(10-10)", "contact_strains_percent": [6.9, 1.7], "area_angstrom2": 64.2, "formula": "Se37Tl26Zn32", "electron_barrier_eV": 1.24, "hole_barrier_eV": 1.05, "interface_energy_J_per_m2": 0.19, "k_mesh": [6, 2, 1], "largest_force_eV_per_angstrom": 0.093, "relaxation_settled": true, "thickest_mixed_layer_angstrom": 4.6, "contact_atoms": 26, "contact_atoms_over_3.6_angstrom_from_the_semiconductors": 12, "structure_from_the_learned_potential": {"lattice_angstrom": [[4.007, 4.007, 0.0], [-8.015, 8.015, 0.0], [-4.145, -0.254, 37.878]], "species": ["Se", "Tl", "Tl", "Tl", "Tl", "Tl", "Tl", "Tl", "Tl", "Tl", "Tl", "Se", "Se", "Se", "Se", "Zn", "Zn", "Zn", "Zn", "Se", "Se", "Se", "Se", "Zn", "Zn", "Zn", "Zn", "Se", "Se", "Se", "Se", "Zn", "Zn", "Zn", "Zn", "Se", "Se", "Se", "Se", "Zn", "Zn", "Zn", "Zn", "Se", "Se", "Se", "Se", "Zn", "Zn", "Zn", "Zn", "Se", "Se", "Se", "Se", "Zn", "Zn", "Zn", "Zn", "Se", "Se", "Se", "Se", "Zn", "Zn", "Zn", "Zn", "Se", "Se", "Se", "Se", "Zn", "Zn", "Zn", "Zn", "Se", "Se", "Se", "Se", "Tl", "Tl", "Tl", "Tl", "Tl", "Tl", "Tl", "Tl", "Tl", "Tl", "Tl", "Tl", "Tl", "Tl", "Tl", "Tl"], "cartesian_positions_angstrom": [[-2.101, 8.257, -17.22], [-6.686, 8.684, -16.34], [2.016, 3.995, -16.484], [-1.243, 3.249, -16.214], [-0.398, 6.42, -15.559], [-4.02, 6.056, -15.701], [-3.739, 9.73, -15.228], [-1.998, 4.007, -12.869], [1.992, 4.013, -12.917], [-1.967, 7.999, -12.809], [-6.027, 8.014, -12.848], [-0.003, 2.006, -11.442], [-4.004, 6.01, -11.417], [0.004, 5.998, -11.42], [-4.011, 10.021, -11.412], [-2.002, 6.0, -9.908], [-1.988, 2.002, -9.923], [-6.014, 6.02, -9.909], [1.99, 2.012, -9.923], [-1.999, 8.012, -8.505], [-6.011, 8.023, -8.503], [-2.0, 4.0, -8.5], [2.005, 4.01, -8.506], [-4.005, 8.015, -7.088], [0.002, 8.015, -7.084], [-8.014, 8.014, -7.085], [0.006, 4.008, -7.083], [-0.0, 2.003, -5.668], [-0.001, 6.012, -5.668], [-4.007, 6.012, -5.669], [-4.008, 10.017, -5.669], [-6.011, 6.011, -4.25], [2.004, 2.004, -4.25], [-2.004, 2.004, -4.25], [-2.004, 6.011, -4.25], [-6.011, 8.014, -2.834], [2.004, 4.007, -2.834], [-2.004, 4.007, -2.834], [-2.004, 8.014, -2.834], [0.0, 8.014, -1.417], [-4.007, 8.014, -1.417], [4.007, 4.007, -1.417], [0.0, 4.007, -1.417], [-4.007, 6.011, 0.0], [-4.007, 10.018, 0.0], [0.0, 2.004, 0.0], [0.0, 6.011, 0.0], [-2.004, 2.004, 1.417], [-2.004, 6.011, 1.417], [-2.004, 10.018, 1.417], [2.004, 2.004, 1.417], [-2.004, 4.007, 2.834], [-2.004, 8.014, 2.834], [-6.011, 8.014, 2.834], [2.004, 4.007, 2.834], [4.007, 4.007, 4.25], [0.0, 4.007, 4.25], [0.0, 8.014, 4.25], [-4.007, 8.014, 4.25], [-0.001, 2.003, 5.665], [-0.004, 6.011, 5.668], [-4.009, 6.01, 5.667], [-4.007, 10.017, 5.667], [2.003, 2.002, 7.084], [-2.004, 2.007, 7.084], [-6.011, 6.008, 7.088], [-2.007, 6.012, 7.089], [1.996, 4.007, 8.493], [-6.013, 8.013, 8.5], [-2.009, 4.008, 8.502], [-2.005, 8.014, 8.507], [-0.004, 4.012, 9.914], [0.001, 7.996, 9.925], [-0.009, -0.004, 9.904], [-4.013, 8.01, 9.919], [-4.01, 6.002, 11.424], [-0.01, 2.001, 11.407], [-4.002, 10.022, 11.414], [0.005, 6.001, 11.43], [-6.028, 8.03, 12.842], [2.004, 3.957, 12.855], [-1.988, 3.933, 12.888], [-2.01, 7.964, 12.835], [-5.259, 3.125, 16.143], [-2.676, 0.537, 16.125], [-3.861, 9.926, 15.865], [0.524, 1.367, 15.785], [-4.319, 6.2, 15.338], [-1.937, 3.799, 16.279], [-1.031, -0.89, 18.908], [-3.895, 1.907, 18.851], [-6.525, 4.679, 19.026], [-0.351, 2.376, 18.972], [-3.291, 5.369, 18.83], [-5.576, 7.765, 17.876]]}, "structure_relaxed_in_r2scan": {"lattice_angstrom": [[4.007, 4.007, 0.0], [-8.015, 8.015, 0.0], [-4.258, -0.119, 38.033]], "species": ["Se", "Tl", "Tl", "Tl", "Tl", "Tl", "Tl", "Tl", "Tl", "Tl", "Tl", "Se", "Se", "Se", "Se", "Zn", "Zn", "Zn", "Zn", "Se", "Se", "Se", "Se", "Zn", "Zn", "Zn", "Zn", "Se", "Se", "Se", "Se", "Zn", "Zn", "Zn", "Zn", "Se", "Se", "Se", "Se", "Zn", "Zn", "Zn", "Zn", "Se", "Se", "Se", "Se", "Zn", "Zn", "Zn", "Zn", "Se", "Se", "Se", "Se", "Zn", "Zn", "Zn", "Zn", "Se", "Se", "Se", "Se", "Zn", "Zn", "Zn", "Zn", "Se", "Se", "Se", "Se", "Zn", "Zn", "Zn", "Zn", "Se", "Se", "Se", "Se", "Tl", "Tl", "Tl", "Tl", "Tl", "Tl", "Tl", "Tl", "Tl", "Tl", "Tl", "Tl", "Tl", "Tl", "Tl", "Tl"], "cartesian_positions_angstrom": [[-2.16, 8.539, -17.35], [-6.698, 8.565, -16.429], [2.018, 3.976, -16.587], [-1.258, 3.332, -16.442], [-0.458, 6.531, -15.749], [-3.939, 6.107, -15.839], [-3.81, 9.689, -15.179], [-1.978, 3.987, -12.85], [1.986, 3.997, -12.861], [-1.924, 7.989, -12.825], [-6.054, 8.005, -12.796], [-0.002, 1.997, -11.379], [-4.002, 6.008, -11.404], [-0.006, 5.997, -11.397], [-4.006, 9.998, -11.376], [-2.01, 5.993, -9.897], [-1.999, 2.001, -9.897], [-6.009, 6.008, -9.897], [2.002, 1.998, -9.893], [-2.001, 8.005, -8.49], [-6.008, 8.008, -8.479], [-2.007, 3.999, -8.478], [2.001, 4.004, -8.483], [-4.003, 8.011, -7.076], [-0.004, 8.01, -7.073], [-8.015, 8.01, -7.076], [-0.0, 4.003, -7.073], [0.0, 2.0, -5.662], [-0.0, 6.007, -5.66], [-4.007, 6.008, -5.662], [-4.007, 10.015, -5.662], [-6.011, 6.011, -4.25], [2.004, 2.004, -4.25], [-2.004, 2.004, -4.25], [-2.004, 6.011, -4.25], [-6.011, 8.014, -2.834], [2.004, 4.007, -2.834], [-2.004, 4.007, -2.834], [-2.004, 8.014, -2.834], [0.0, 8.014, -1.417], [-4.007, 8.014, -1.417], [4.007, 4.007, -1.417], [0.0, 4.007, -1.417], [-4.007, 6.011, 0.0], [-4.007, 10.018, 0.0], [0.0, 2.004, 0.0], [0.0, 6.011, 0.0], [-2.004, 2.004, 1.417], [-2.004, 6.011, 1.417], [-2.004, 10.018, 1.417], [2.004, 2.004, 1.417], [-2.004, 4.007, 2.834], [-2.004, 8.014, 2.834], [-6.011, 8.014, 2.834], [2.004, 4.007, 2.834], [4.007, 4.007, 4.25], [0.0, 4.007, 4.25], [0.0, 8.014, 4.25], [-4.007, 8.014, 4.25], [-0.001, 2.002, 5.663], [-0.006, 6.011, 5.664], [-4.012, 6.01, 5.665], [-4.008, 10.017, 5.664], [2.002, 1.991, 7.077], [-2.007, 2.003, 7.072], [-6.014, 6.009, 7.082], [-2.01, 6.014, 7.079], [2.004, 4.0, 8.475], [-6.01, 8.008, 8.499], [-2.014, 4.006, 8.482], [-2.021, 8.015, 8.495], [0.0, 4.001, 9.878], [-0.012, 8.012, 9.898], [-0.01, -0.024, 9.899], [-4.014, 8.008, 9.934], [-4.028, 5.994, 11.419], [-0.0, 1.994, 11.374], [-4.014, 10.02, 11.43], [-0.01, 5.999, 11.367], [-6.065, 8.048, 12.851], [1.986, 3.997, 12.839], [-1.988, 3.909, 12.794], [-1.998, 7.919, 12.839], [-5.374, 3.305, 16.521], [-2.695, 0.597, 16.189], [-3.894, 9.888, 15.719], [0.584, 1.335, 15.991], [-4.235, 6.097, 15.197], [-1.932, 3.878, 16.1], [-0.961, -0.933, 19.105], [-3.754, 1.84, 18.876], [-6.595, 4.825, 19.122], [-0.358, 2.383, 18.998], [-3.223, 5.318, 18.835], [-5.437, 7.629, 17.915]]}}, {"contact_face": "(10-10)", "contact_strains_percent": [1.4, -3.5], "area_angstrom2": 96.3, "formula": "Se56Tl40Zn48", "electron_barrier_eV": 1.4, "hole_barrier_eV": 0.89, "interface_energy_J_per_m2": 0.13, "rough_electron_barriers_at_the_semiconductors_upper_and_lower_faces_from_the_field_in_its_middle_eV": [1.48, 1.32], "k_mesh": [4, 4, 1], "largest_force_eV_per_angstrom": 0.089, "relaxation_settled": true, "thickest_mixed_layer_angstrom": 3.2, "contact_atoms": 40, "contact_atoms_over_3.6_angstrom_from_the_semiconductors": 19, "structure_from_the_learned_potential": {"lattice_angstrom": [[4.007, 8.015, 0.0], [-8.015, 8.015, 0.0], [-3.23, 0.277, 38.277]], "species": ["Tl", "Tl", "Tl", "Tl", "Tl", "Tl", "Tl", "Tl", "Tl", "Tl", "Tl", "Tl", "Tl", "Tl", "Tl", "Tl", "Se", "Se", "Se", "Se", "Se", "Se", "Zn", "Zn", "Zn", "Zn", "Zn", "Zn", "Se", "Se", "Se", "Se", "Se", "Se", "Zn", "Zn", "Zn", "Zn", "Zn", "Zn", "Se", "Se", "Se", "Se", "Se", "Se", "Zn", "Zn", "Zn", "Zn", "Zn", "Zn", "Se", "Se", "Se", "Se", "Se", "Se", "Zn", "Zn", "Zn", "Zn", "Zn", "Zn", "Se", "Se", "Se", "Se", "Se", "Se", "Zn", "Zn", "Zn", "Zn", "Zn", "Zn", "Se", "Se", "Se", "Se", "Se", "Se", "Zn", "Zn", "Zn", "Zn", "Zn", "Zn", "Se", "Se", "Se", "Se", "Se", "Se", "Zn", "Zn", "Zn", "Zn", "Zn", "Zn", "Se", "Se", "Se", "Se", "Se", "Se", "Zn", "Zn", "Zn", "Zn", "Zn", "Zn", "Se", "Se", "Se", "Se", "Se", "Se", "Tl", "Tl", "Tl", "Tl", "Tl", "Tl", "Tl", "Se", "Tl", "Tl", "Se", "Tl", "Tl", "Tl", "Tl", "Tl", "Tl", "Tl", "Tl", "Tl", "Tl", "Tl", "Tl", "Tl", "Tl", "Tl"], "cartesian_positions_angstrom": [[3.447, 7.206, -16.434], [-2.933, 3.833, -16.441], [-5.474, 8.788, -16.544], [-2.29, 10.277, -16.597], [0.152, 5.484, -16.275], [-2.727, 7.063, -15.935], [-4.889, 12.037, -15.86], [-1.73, 13.527, -15.987], [0.495, 8.722, -15.724], [-0.134, 2.297, -15.294], [-5.916, 7.999, -12.931], [-2.178, 4.054, -12.894], [-2.111, 11.989, -12.89], [2.101, 7.975, -12.833], [-1.893, 8.047, -12.842], [1.911, 4.015, -12.791], [-4.012, 6.023, -11.428], [-3.995, 14.011, -11.425], [-0.002, 1.997, -11.425], [0.005, 10.025, -11.41], [-0.007, 6.011, -11.419], [-4.009, 10.01, -11.418], [-6.007, 6.01, -9.921], [-2.014, 6.013, -9.918], [2.007, 6.013, -9.913], [-2.008, 10.025, -9.911], [-2.001, 2.013, -9.917], [-6.01, 10.002, -9.919], [-1.999, 8.016, -8.504], [2.011, 8.018, -8.504], [-6.011, 12.015, -8.509], [-2.003, 12.024, -8.5], [-2.003, 4.01, -8.502], [-6.006, 8.008, -8.5], [0.005, 8.015, -7.089], [-4.008, 12.022, -7.088], [-4.0, 8.016, -7.086], [-8.009, 8.014, -7.085], [0.001, 12.021, -7.085], [0.004, 4.009, -7.088], [-0.0, 2.004, -5.669], [0.001, 6.012, -5.668], [0.0, 10.016, -5.668], [-4.007, 6.011, -5.667], [-4.008, 10.019, -5.668], [-4.008, 14.024, -5.668], [-6.011, 6.011, -4.25], [-6.011, 10.018, -4.25], [2.004, 6.011, -4.25], [-2.004, 2.004, -4.25], [-2.004, 6.011, -4.25], [-2.004, 10.018, -4.25], [-6.011, 8.014, -2.834], [-6.011, 12.022, -2.834], [2.004, 8.014, -2.834], [-2.004, 4.007, -2.834], [-2.004, 8.014, -2.834], [-2.004, 12.022, -2.834], [-4.007, 4.007, -1.417], [-4.007, 8.014, -1.417], [-4.007, 12.022, -1.417], [-8.014, 8.014, -1.417], [0.0, 4.007, -1.417], [0.0, 8.014, -1.417], [-4.007, 6.011, 0.0], [-4.007, 10.018, 0.0], [-4.007, 14.025, 0.0], [0.0, 2.004, 0.0], [0.0, 6.011, 0.0], [0.0, 10.018, 0.0], [-2.004, 2.004, 1.417], [-2.004, 6.011, 1.417], [-2.004, 10.018, 1.417], [-6.011, 6.011, 1.417], [-6.011, 10.018, 1.417], [2.004, 6.011, 1.417], [-2.004, 4.007, 2.834], [-2.004, 8.014, 2.834], [-2.004, 12.022, 2.834], [-6.011, 8.014, 2.834], [-6.011, 12.022, 2.834], [2.004, 8.014, 2.834], [-8.014, 8.014, 4.25], [0.0, 4.007, 4.25], [0.0, 8.014, 4.25], [-4.007, 4.007, 4.25], [-4.007, 8.014, 4.25], [-4.007, 12.022, 4.25], [-0.002, 2.003, 5.668], [-0.002, 6.01, 5.662], [0.002, 10.019, 5.667], [-4.007, 6.009, 5.664], [-4.014, 10.02, 5.667], [-4.011, 14.024, 5.666], [1.998, 6.015, 7.087], [-6.011, 6.01, 7.083], [-2.003, 6.003, 7.084], [-2.006, 10.032, 7.082], [-6.015, 10.023, 7.094], [2.005, 10.011, 7.097], [-2.014, 8.017, 8.477], [-6.007, 8.009, 8.496], [1.979, 4.016, 8.504], [1.999, 8.005, 8.51], [-1.997, 4.005, 8.505], [-2.006, 12.028, 8.504], [-3.997, 16.004, 9.916], [-4.027, 12.022, 9.902], [-3.994, 7.985, 9.908], [-0.034, 7.991, 9.909], [-4.001, 3.983, 9.918], [-0.01, 3.987, 9.956], [-4.065, 10.02, 11.372], [0.023, 9.996, 11.379], [0.016, 1.96, 11.426], [-3.999, 6.006, 11.417], [-3.998, 14.014, 11.436], [-0.017, 6.011, 11.431], [1.997, 7.955, 12.746], [-2.073, 11.664, 12.842], [-5.975, 7.772, 12.878], [-2.004, 3.982, 12.936], [-5.978, 11.892, 12.93], [-2.034, 7.842, 12.959], [-5.133, 5.117, 15.62], [-4.13, 11.163, 15.7], [-0.087, 1.241, 15.331], [0.584, 7.35, 15.723], [-2.172, 6.123, 15.814], [0.906, 4.186, 16.282], [-2.544, 3.205, 16.5], [-4.91, 8.338, 16.417], [-1.621, 9.68, 16.438], [-4.264, 14.101, 16.242], [1.842, 8.311, 18.667], [-4.616, 4.967, 18.88], [-7.126, 9.884, 18.726], [-1.458, 6.59, 18.695], [-3.816, 11.401, 18.74], [-3.315, 14.693, 19.306], [-1.82, 3.485, 19.735], [-4.12, 8.205, 19.585], [1.46, 5.17, 19.373], [-0.884, 9.807, 19.707]]}, "structure_relaxed_in_r2scan": {"lattice_angstrom": [[4.007, 8.015, 0.0], [-8.015, 8.015, 0.0], [-3.408, 0.173, 38.306]], "species": ["Tl", "Tl", "Tl", "Tl", "Tl", "Tl", "Tl", "Tl", "Tl", "Tl", "Tl", "Tl", "Tl", "Tl", "Tl", "Tl", "Se", "Se", "Se", "Se", "Se", "Se", "Zn", "Zn", "Zn", "Zn", "Zn", "Zn", "Se", "Se", "Se", "Se", "Se", "Se", "Zn", "Zn", "Zn", "Zn", "Zn", "Zn", "Se", "Se", "Se", "Se", "Se", "Se", "Zn", "Zn", "Zn", "Zn", "Zn", "Zn", "Se", "Se", "Se", "Se", "Se", "Se", "Zn", "Zn", "Zn", "Zn", "Zn", "Zn", "Se", "Se", "Se", "Se", "Se", "Se", "Zn", "Zn", "Zn", "Zn", "Zn", "Zn", "Se", "Se", "Se", "Se", "Se", "Se", "Zn", "Zn", "Zn", "Zn", "Zn", "Zn", "Se", "Se", "Se", "Se", "Se", "Se", "Zn", "Zn", "Zn", "Zn", "Zn", "Zn", "Se", "Se", "Se", "Se", "Se", "Se", "Zn", "Zn", "Zn", "Zn", "Zn", "Zn", "Se", "Se", "Se", "Se", "Se", "Se", "Tl", "Tl", "Tl", "Tl", "Tl", "Tl", "Tl", "Se", "Tl", "Tl", "Se", "Tl", "Tl", "Tl", "Tl", "Tl", "Tl", "Tl", "Tl", "Tl", "Tl", "Tl", "Tl", "Tl", "Tl", "Tl"], "cartesian_positions_angstrom": [[3.428, 7.136, -16.56], [-3.042, 3.802, -16.463], [-5.444, 8.809, -16.62], [-2.304, 10.269, -16.801], [0.14, 5.484, -16.457], [-2.754, 7.051, -15.95], [-4.811, 12.023, -15.78], [-1.749, 13.527, -15.888], [0.436, 8.722, -15.592], [-0.106, 2.313, -15.401], [-5.892, 8.006, -12.92], [-2.197, 4.038, -12.867], [-2.152, 11.978, -12.864], [2.151, 7.961, -12.815], [-1.872, 8.043, -12.821], [1.852, 4.026, -12.777], [-4.016, 6.022, -11.415], [-4.0, 14.002, -11.394], [0.001, 1.997, -11.416], [-0.001, 10.021, -11.395], [-0.005, 6.019, -11.394], [-4.007, 10.007, -11.402], [-6.004, 6.007, -9.91], [-2.021, 6.013, -9.909], [2.005, 6.01, -9.897], [-2.008, 10.022, -9.901], [-2.0, 2.008, -9.912], [-6.012, 10.004, -9.912], [-2.002, 8.014, -8.495], [2.01, 8.018, -8.497], [-6.015, 12.013, -8.499], [-2.005, 12.023, -8.49], [-2.007, 4.008, -8.498], [-6.007, 8.009, -8.494], [0.003, 8.014, -7.083], [-4.011, 12.021, -7.081], [-4.004, 8.015, -7.078], [-8.011, 8.014, -7.079], [-0.0, 12.019, -7.078], [-0.002, 4.007, -7.082], [0.0, 2.004, -5.667], [0.001, 6.01, -5.668], [0.0, 10.016, -5.667], [-4.007, 6.01, -5.666], [-4.007, 10.018, -5.666], [-4.008, 14.025, -5.667], [-6.011, 6.011, -4.25], [-6.011, 10.018, -4.25], [2.004, 6.011, -4.25], [-2.004, 2.004, -4.25], [-2.004, 6.011, -4.25], [-2.004, 10.018, -4.25], [-6.011, 8.014, -2.834], [-6.011, 12.022, -2.834], [2.004, 8.014, -2.834], [-2.004, 4.007, -2.834], [-2.004, 8.014, -2.834], [-2.004, 12.022, -2.834], [-4.007, 4.007, -1.417], [-4.007, 8.014, -1.417], [-4.007, 12.022, -1.417], [-8.014, 8.014, -1.417], [0.0, 4.007, -1.417], [0.0, 8.014, -1.417], [-4.007, 6.011, 0.0], [-4.007, 10.018, 0.0], [-4.007, 14.025, 0.0], [0.0, 2.004, 0.0], [0.0, 6.011, 0.0], [0.0, 10.018, 0.0], [-2.004, 2.004, 1.417], [-2.004, 6.011, 1.417], [-2.004, 10.018, 1.417], [-6.011, 6.011, 1.417], [-6.011, 10.018, 1.417], [2.004, 6.011, 1.417], [-2.004, 4.007, 2.834], [-2.004, 8.014, 2.834], [-2.004, 12.022, 2.834], [-6.011, 8.014, 2.834], [-6.011, 12.022, 2.834], [2.004, 8.014, 2.834], [-8.014, 8.014, 4.25], [0.0, 4.007, 4.25], [0.0, 8.014, 4.25], [-4.007, 4.007, 4.25], [-4.007, 8.014, 4.25], [-4.007, 12.022, 4.25], [-0.002, 2.003, 5.666], [0.0, 6.012, 5.66], [0.002, 10.019, 5.665], [-4.008, 6.01, 5.661], [-4.01, 10.02, 5.664], [-4.008, 14.025, 5.663], [2.001, 6.015, 7.08], [-6.011, 6.014, 7.078], [-2.003, 6.006, 7.074], [-2.004, 10.032, 7.077], [-6.013, 10.024, 7.086], [2.003, 10.014, 7.089], [-2.01, 8.017, 8.472], [-6.003, 8.015, 8.492], [1.987, 4.016, 8.496], [2.004, 8.008, 8.5], [-1.997, 4.01, 8.492], [-2.004, 12.031, 8.496], [-3.994, 16.016, 9.909], [-4.02, 12.026, 9.898], [-3.993, 7.992, 9.905], [-0.026, 7.986, 9.894], [-3.998, 3.996, 9.902], [-0.008, 3.984, 9.934], [-4.066, 10.026, 11.371], [0.027, 10.003, 11.354], [0.016, 1.98, 11.417], [-3.998, 6.011, 11.406], [-3.993, 14.023, 11.414], [-0.022, 6.004, 11.411], [2.01, 7.953, 12.714], [-2.049, 11.641, 12.816], [-5.983, 7.766, 12.873], [-2.007, 3.949, 12.912], [-5.993, 11.909, 12.914], [-2.027, 7.852, 12.917], [-5.203, 5.044, 15.638], [-4.053, 11.152, 15.791], [-0.086, 1.342, 15.355], [0.639, 7.386, 15.686], [-2.155, 6.233, 15.943], [0.962, 4.241, 16.36], [-2.543, 3.232, 16.448], [-4.876, 8.242, 16.47], [-1.532, 9.702, 16.569], [-4.219, 14.158, 16.232], [1.776, 8.282, 18.657], [-4.564, 4.968, 18.833], [-7.195, 9.845, 18.623], [-1.463, 6.575, 18.71], [-3.828, 11.406, 18.721], [-3.302, 14.676, 19.318], [-1.77, 3.447, 19.722], [-4.103, 8.192, 19.698], [1.439, 5.168, 19.451], [-0.932, 9.821, 19.825]]}}, {"contact_face": "(10-10)", "contact_strains_percent": [1.7, -3.8], "area_angstrom2": 96.3, "formula": "Se56Tl41Zn48", "electron_barrier_eV": 1.27, "hole_barrier_eV": 1.02, "interface_energy_J_per_m2": 0.21, "k_mesh": [6, 2, 1], "largest_force_eV_per_angstrom": 0.056, "relaxation_settled": true, "thickest_mixed_layer_angstrom": 4.1, "contact_atoms": 41, "contact_atoms_over_3.6_angstrom_from_the_semiconductors": 18, "structure_from_the_learned_potential": {"lattice_angstrom": [[4.007, 4.007, 0.0], [-12.022, 12.022, 0.0], [4.789, -0.4, 38.789]], "species": ["Se", "Tl", "Tl", "Tl", "Tl", "Se", "Tl", "Tl", "Tl", "Tl", "Tl", "Tl", "Tl", "Tl", "Tl", "Tl", "Tl", "Se", "Se", "Se", "Se", "Se", "Se", "Zn", "Zn", "Zn", "Zn", "Zn", "Zn", "Se", "Se", "Se", "Se", "Se", "Se", "Zn", "Zn", "Zn", "Zn", "Zn", "Zn", "Se", "Se", "Se", "Se", "Se", "Se", "Zn", "Zn", "Zn", "Zn", "Zn", "Zn", "Se", "Se", "Se", "Se", "Se", "Se", "Zn", "Zn", "Zn", "Zn", "Zn", "Zn", "Se", "Se", "Se", "Se", "Se", "Se", "Zn", "Zn", "Zn", "Zn", "Zn", "Zn", "Se", "Se", "Se", "Se", "Se", "Se", "Zn", "Zn", "Zn", "Zn", "Zn", "Zn", "Se", "Se", "Se", "Se", "Se", "Se", "Zn", "Zn", "Zn", "Zn", "Zn", "Zn", "Se", "Se", "Se", "Se", "Se", "Se", "Zn", "Zn", "Zn", "Zn", "Zn", "Zn", "Se", "Se", "Se", "Se", "Se", "Se", "Tl", "Tl", "Tl", "Tl", "Tl", "Tl", "Tl", "Tl", "Tl", "Tl", "Tl", "Tl", "Tl", "Tl", "Tl", "Tl", "Tl", "Tl", "Tl", "Tl", "Tl", "Tl", "Tl", "Tl", "Tl", "Tl"], "cartesian_positions_angstrom": [[-0.693, 4.358, -16.848], [-6.952, 11.988, -17.562], [-2.308, 7.065, -16.671], [2.268, 3.684, -17.113], [-4.628, 9.686, -16.587], [-10.014, 11.272, -16.577], [-3.08, 2.742, -15.695], [-5.253, 6.058, -15.736], [-7.975, 9.05, -15.947], [0.3, 1.648, -15.39], [-8.111, 13.648, -15.056], [-1.956, 8.0, -12.912], [-5.872, 11.957, -12.895], [-5.923, 8.01, -12.91], [1.998, 4.036, -12.852], [-1.881, 4.089, -12.846], [-10.01, 11.935, -12.786], [-4.011, 6.014, -11.433], [-3.995, 10.004, -11.444], [0.013, 6.053, -11.408], [-7.995, 9.994, -11.436], [-0.009, 2.007, -11.4], [-8.012, 13.995, -11.39], [-2.005, 6.028, -9.919], [-5.997, 6.012, -9.926], [-5.996, 10.006, -9.926], [-5.992, 14.006, -9.914], [-10.02, 14.028, -9.906], [2.012, 6.024, -9.898], [-6.008, 8.01, -8.507], [-2.003, 4.025, -8.499], [-6.001, 12.004, -8.505], [-2.007, 8.024, -8.504], [2.004, 4.012, -8.498], [-10.012, 12.011, -8.506], [-4.008, 4.012, -7.087], [-8.008, 8.012, -7.084], [-8.009, 12.018, -7.09], [-4.008, 8.015, -7.084], [-8.008, 16.026, -7.087], [0.001, 4.012, -7.082], [-8.014, 10.016, -5.669], [-8.014, 14.021, -5.67], [-4.008, 6.012, -5.668], [-4.007, 10.017, -5.668], [-0.0, 2.003, -5.67], [-0.0, 6.016, -5.668], [-2.004, 10.018, -4.25], [-6.011, 10.018, -4.25], [2.004, 6.011, -4.25], [-2.004, 6.011, -4.25], [-6.011, 14.025, -4.25], [2.004, 2.004, -4.25], [-6.011, 8.014, -2.834], [-6.011, 12.022, -2.834], [-2.004, 4.007, -2.834], [-2.004, 8.014, -2.834], [-10.018, 12.022, -2.834], [2.004, 4.007, -2.834], [0.0, 8.014, -1.417], [-4.007, 8.014, -1.417], [4.007, 4.007, -1.417], [0.0, 4.007, -1.417], [-4.007, 12.022, -1.417], [-8.014, 12.022, -1.417], [-4.007, 6.011, 0.0], [-4.007, 10.018, 0.0], [0.0, 2.004, 0.0], [0.0, 6.011, 0.0], [-8.014, 10.018, 0.0], [-8.014, 14.025, 0.0], [2.004, 6.011, 1.417], [-2.004, 6.011, 1.417], [-6.011, 14.025, 1.417], [2.004, 2.004, 1.417], [-2.004, 10.018, 1.417], [-6.011, 10.018, 1.417], [-2.004, 4.007, 2.834], [-2.004, 8.014, 2.834], [-10.018, 12.022, 2.834], [2.004, 4.007, 2.834], [-6.011, 8.014, 2.834], [-6.011, 12.022, 2.834], [4.007, 4.007, 4.25], [0.0, 4.007, 4.25], [-4.007, 12.022, 4.25], [-8.014, 12.022, 4.25], [0.0, 8.014, 4.25], [-4.007, 8.014, 4.25], [-0.005, 2.004, 5.667], [0.001, 6.01, 5.669], [-8.019, 10.019, 5.667], [-8.018, 14.025, 5.669], [-4.006, 6.009, 5.668], [-4.011, 10.018, 5.669], [1.998, 2.006, 7.086], [-6.016, 10.018, 7.085], [-10.022, 10.026, 7.087], [-2.004, 2.007, 7.092], [-2.002, 6.001, 7.088], [-6.01, 6.012, 7.084], [-6.024, 12.024, 8.496], [-10.036, 12.028, 8.506], [2.001, 4.006, 8.503], [-6.012, 8.015, 8.501], [-2.001, 4.005, 8.514], [-2.007, 8.011, 8.494], [-12.037, 12.014, 9.934], [-4.02, 12.006, 9.901], [-8.029, 12.038, 9.91], [0.012, 3.998, 9.932], [-0.014, 7.998, 9.914], [-4.001, 8.006, 9.913], [-8.034, 10.02, 11.394], [-8.031, 14.026, 11.436], [0.002, 1.991, 11.447], [-4.001, 10.015, 11.418], [0.022, 6.006, 11.427], [-4.02, 6.002, 11.411], [-10.021, 11.93, 12.856], [-6.007, 7.968, 12.779], [-2.001, 4.03, 12.766], [-6.032, 11.944, 12.846], [1.991, 3.922, 12.959], [-2.013, 7.951, 12.943], [-0.464, 2.235, 15.448], [-7.826, 9.559, 15.339], [-5.313, 6.619, 15.758], [-3.078, 4.262, 15.883], [-6.114, 16.106, 16.182], [-2.188, 7.396, 16.696], [0.222, 5.178, 17.025], [-4.515, 9.991, 15.999], [-6.884, 12.675, 16.282], [2.788, 3.21, 16.932], [-9.061, 10.402, 18.65], [0.533, 1.2, 19.177], [-1.986, 3.372, 18.904], [-4.294, 5.679, 18.9], [-6.752, 8.181, 18.178], [-8.159, 13.801, 19.732], [1.226, 4.234, 20.191], [-1.211, 6.636, 20.062], [-3.501, 8.938, 19.313], [-5.865, 11.248, 19.367]]}, "structure_relaxed_in_r2scan": {"lattice_angstrom": [[4.007, 4.007, 0.0], [-12.022, 12.022, 0.0], [4.595, -0.215, 39.05]], "species": ["Se", "Tl", "Tl", "Tl", "Tl", "Se", "Tl", "Tl", "Tl", "Tl", "Tl", "Tl", "Tl", "Tl", "Tl", "Tl", "Tl", "Se", "Se", "Se", "Se", "Se", "Se", "Zn", "Zn", "Zn", "Zn", "Zn", "Zn", "Se", "Se", "Se", "Se", "Se", "Se", "Zn", "Zn", "Zn", "Zn", "Zn", "Zn", "Se", "Se", "Se", "Se", "Se", "Se", "Zn", "Zn", "Zn", "Zn", "Zn", "Zn", "Se", "Se", "Se", "Se", "Se", "Se", "Zn", "Zn", "Zn", "Zn", "Zn", "Zn", "Se", "Se", "Se", "Se", "Se", "Se", "Zn", "Zn", "Zn", "Zn", "Zn", "Zn", "Se", "Se", "Se", "Se", "Se", "Se", "Zn", "Zn", "Zn", "Zn", "Zn", "Zn", "Se", "Se", "Se", "Se", "Se", "Se", "Zn", "Zn", "Zn", "Zn", "Zn", "Zn", "Se", "Se", "Se", "Se", "Se", "Se", "Zn", "Zn", "Zn", "Zn", "Zn", "Zn", "Se", "Se", "Se", "Se", "Se", "Se", "Tl", "Tl", "Tl", "Tl", "Tl", "Tl", "Tl", "Tl", "Tl", "Tl", "Tl", "Tl", "Tl", "Tl", "Tl", "Tl", "Tl", "Tl", "Tl", "Tl", "Tl", "Tl", "Tl", "Tl", "Tl", "Tl"], "cartesian_positions_angstrom": [[-0.582, 4.281, -16.908], [-7.303, 12.335, -17.842], [-2.164, 6.876, -16.5], [2.559, 3.53, -17.249], [-4.829, 10.04, -16.375], [-10.062, 11.224, -16.666], [-2.929, 2.529, -15.662], [-5.249, 6.003, -15.698], [-7.958, 9.132, -16.473], [0.44, 1.652, -15.458], [-8.039, 13.481, -15.083], [-1.952, 8.015, -12.895], [-5.833, 11.939, -12.887], [-5.947, 8.045, -12.899], [2.051, 4.026, -12.834], [-1.841, 4.117, -12.87], [-10.036, 11.925, -12.774], [-4.021, 6.022, -11.427], [-3.991, 9.999, -11.406], [-0.013, 6.077, -11.396], [-8.003, 9.996, -11.411], [-0.03, 2.027, -11.391], [-8.032, 13.976, -11.377], [-2.019, 6.028, -9.914], [-5.991, 6.017, -9.909], [-6.002, 10.007, -9.91], [-6.009, 14.007, -9.909], [-10.036, 14.031, -9.902], [1.995, 6.033, -9.898], [-6.013, 8.012, -8.488], [-2.018, 4.028, -8.488], [-6.013, 12.01, -8.492], [-2.013, 8.024, -8.49], [1.989, 4.018, -8.494], [-10.029, 12.016, -8.498], [-4.019, 4.012, -7.077], [-8.018, 8.014, -7.078], [-8.023, 12.021, -7.086], [-4.012, 8.019, -7.076], [-8.024, 16.028, -7.084], [-0.011, 4.013, -7.079], [-8.016, 10.02, -5.666], [-8.017, 14.024, -5.668], [-4.009, 6.015, -5.663], [-4.008, 10.021, -5.662], [-0.002, 2.005, -5.668], [-0.002, 6.015, -5.664], [-2.004, 10.018, -4.25], [-6.011, 10.018, -4.25], [2.004, 6.011, -4.25], [-2.004, 6.011, -4.25], [-6.011, 14.025, -4.25], [2.004, 2.004, -4.25], [-6.011, 8.014, -2.834], [-6.011, 12.022, -2.834], [-2.004, 4.007, -2.834], [-2.004, 8.014, -2.834], [-10.018, 12.022, -2.834], [2.004, 4.007, -2.834], [0.0, 8.014, -1.417], [-4.007, 8.014, -1.417], [4.007, 4.007, -1.417], [0.0, 4.007, -1.417], [-4.007, 12.022, -1.417], [-8.014, 12.022, -1.417], [-4.007, 6.011, 0.0], [-4.007, 10.018, 0.0], [0.0, 2.004, 0.0], [0.0, 6.011, 0.0], [-8.014, 10.018, 0.0], [-8.014, 14.025, 0.0], [2.004, 6.011, 1.417], [-2.004, 6.011, 1.417], [-6.011, 14.025, 1.417], [2.004, 2.004, 1.417], [-2.004, 10.018, 1.417], [-6.011, 10.018, 1.417], [-2.004, 4.007, 2.834], [-2.004, 8.014, 2.834], [-10.018, 12.022, 2.834], [2.004, 4.007, 2.834], [-6.011, 8.014, 2.834], [-6.011, 12.022, 2.834], [4.007, 4.007, 4.25], [0.0, 4.007, 4.25], [-4.007, 12.022, 4.25], [-8.014, 12.022, 4.25], [0.0, 8.014, 4.25], [-4.007, 8.014, 4.25], [0.004, 2.005, 5.66], [0.004, 6.013, 5.661], [-8.012, 10.02, 5.663], [-8.008, 14.025, 5.662], [-4.005, 6.012, 5.663], [-4.009, 10.021, 5.663], [2.009, 2.004, 7.074], [-6.012, 10.032, 7.082], [-10.013, 10.027, 7.082], [-1.999, 2.012, 7.076], [-1.999, 6.015, 7.076], [-6.011, 6.027, 7.076], [-6.004, 12.033, 8.496], [-10.015, 12.03, 8.491], [2.019, 4.011, 8.475], [-6.012, 8.028, 8.492], [-1.988, 4.014, 8.488], [-2.008, 8.026, 8.477], [-12.023, 12.022, 9.91], [-4.002, 12.019, 9.92], [-8.012, 12.037, 9.906], [0.031, 4.0, 9.9], [-0.004, 8.012, 9.877], [-4.004, 8.029, 9.902], [-8.006, 10.04, 11.396], [-8.03, 14.041, 11.406], [0.046, 1.998, 11.407], [-4.0, 10.018, 11.422], [0.038, 6.025, 11.364], [-4.019, 6.022, 11.37], [-10.029, 11.911, 12.838], [-5.984, 7.833, 12.855], [-1.962, 4.031, 12.694], [-6.009, 11.953, 12.814], [2.029, 3.988, 12.918], [-1.987, 7.907, 12.904], [-0.384, 2.388, 15.42], [-7.685, 9.673, 15.247], [-5.236, 6.298, 16.284], [-3.303, 3.756, 15.794], [-5.763, 16.592, 16.181], [-2.13, 6.842, 17.049], [0.381, 4.765, 17.394], [-4.337, 9.658, 15.697], [-6.602, 12.679, 16.226], [3.198, 3.54, 16.976], [-9.352, 10.595, 18.626], [0.408, 1.419, 19.381], [-2.215, 3.294, 18.984], [-4.536, 5.567, 19.432], [-6.969, 8.32, 18.01], [-8.316, 13.907, 19.769], [1.179, 4.266, 20.665], [-1.402, 6.453, 20.317], [-3.726, 8.905, 19.187], [-5.988, 11.307, 19.419]]}}], "notes_on_the_results": {"notes": ["in cells 1, 2 and 3 the two interfaces together are rich in the semiconductor's anions, as the search could choose among a face's endings and add atoms; a real contact with fewer to draw on could have another barrier", "in all of its cells the two crystals have mixed, so the interface isn't abrupt: the barrier there is that of the mixed layer found, and not of the contact's own crystal and face, and the interface energy includes the heat of that reaction, as far as this thin cell and short search let it go", "the search could add or remove atoms at the chemical potentials given, as if from a reservoir, and the interface energy includes what that gained; had the two crystals been their only source, with pure elements left over, the same cells would give 0.73 J/m², or less if those elements reacted in turn", "in cell 3 the thin contact has sheared, changed its structure or lost its order, as most atoms in its middle have left its crystal's sites, and the interface energy includes what that gained", "the calculated gap is 0.2 to 0.4 eV narrower than the measured one"]}, "run_times": ["structure search with the learned potential PET-MAD, 3 runs (95 to 145 atoms): 317 to 522 s each on 16 vCPUs (AMD EPYC).", "r²SCAN relaxation in our DFT code, 3 runs (95 to 145 atoms): 213 to 1,431 s each on 16 vCPUs (AMD EPYC, Intel Xeon).", "r²SCAN single point in our DFT code (95 atoms): 309 s on 16 vCPUs (AMD EPYC).", "r²SCAN single point in our DFT code, 2 runs (144 to 145 atoms): 228 to 257 s each on 60 vCPUs (AMD EPYC)."]}